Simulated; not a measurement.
{"formula": "CdMo6S8", "space_group": "R-3", "property": "optical response and colour of a metal", "method": {"name": "r²SCAN", "program": "dft", "known_error": "In our tests on 21 metals, its reflectance near 633 nm missed the measured one by 4 percentage points in the median, but by 19 to 28 in copper, TiN and AuAl₂, and in an earlier test by 38 in VN."}, "notes": ["The spectrum is that of independent particles, without local fields or spin–orbit coupling. The free electrons' damping isn't calculated, but taken as 0.1 eV. The transitions between bands are smeared by 0.1 eV, and their lifetimes, which would smooth peaks and dips, are left out.", "A reflectance is a flat surface's at normal incidence, and the colour is that of its mirror reflection in daylight. They and ε are means over polarisations. The film is free-standing and has that mean ε, and the sunlight is AM1.5G. The sphere is far smaller than the wavelength, and a value for a range is a mean over photon energy. The dip is the lowest clear local minimum from 390 to 750 nm, and its place is only rough.", "The lowest plasmon is taken as the first energy at which ε₁ rises through zero with an ε₂ under 2, or under 5 if that zero is sharp. The strongest peak of energy loss can lie far higher. Over 8 eV ε₁ often grazes zero, so the plasmon can be many eV wide, and another zero could have counted. Its energy hasn't been tested against measurement."], "structure": {"cell": {"a": 9.42, "c": 10.834}, "sites": [["Cd", "3a", 0, 0, 0], ["Mo", "18f", 0.0145, 0.1718, 0.3962], ["S", "6c", 0, 0, 0.2259], ["S", "18f", 0.0169, 0.3833, 0.2535]], "relaxed_in": "r²SCAN", "starting_structure": "a calculated one from the Materials Project"}, "values": {"unscreened_plasma_energy_of_free_electrons_eV": 1.75, "least_unscreened_plasma_energy_over_polarisations_eV": 1.67, "polarisation_of_plasmon_and_onset": "along c", "lowest_plasmon_eV": 21.99, "interband_onset_eV": null, "reflectance_percent": {"450 nm": 45, "550 nm": 40, "633 nm": 44, "650 nm": 44}, "permittivity_at_633_nm": {"ε1": 14, "ε2": 15}, "dip_in_reflectance": {"wavelength_nm": 520, "reflectance_percent": 38}, "interband_ε2": {"0.5 eV": 19, "0.75 eV": 6.4, "1 eV": 3.6, "1.25 eV": 4.4, "1.5 eV": 8.1, "2 eV": 15, "3 eV": 14, "5 eV": 9.5}, "colour_CIELAB": {"L*": 71, "a*": 6, "b*": -3, "C*": 6}, "sunlight_absorbed_by_an_opaque_piece_percent": 59, "daylight_through_a_10_nm_film_percent": 31, "width_of_hyperbolic_range_eV": 0.0, "absorption_of_a_small_sphere_in_water_um2_per_um3": {"400 to 700 nm": 9.6, "700 to 1350 nm": 2.5}, "mean_interband_ε2_from_800_to_2500_nm": 6.5}, "ground_state": {"method": "r²SCAN", "program": "dft", "energy_above_hull_meV_per_atom": 4, "magnetic_order": "none"}, "notes_on_the_results": {"notes": ["The free electrons' plasma energy is 1.75 eV (1.7 across c and 1.9 along c). The plasmon is given for light polarised along c, where the crystal conducts best. That polarisation's ε₁ first rises through zero at 0.67 eV, but with an ε₂ of 5.5 that is too damped to count as a plasmon. The lowest zero that is sharp, or has little loss, is the plasmon at 21.99 eV.", "Up to 8 eV, the mean ε₂ of the transitions between bands has local peaks of 16 at 2.0 eV and 17 at 2.7 eV. For light polarised along c, the ε₂ of the transitions between bands is already over 1 at 0.3 eV, the lowest energy that is looked at, so no onset is given. A clear window, in which it stays under 1 just above the plasmon, is looked for only where the plasmon lies under 5 eV.", "At 633 nm, depending on the polarisation, it reflects 43% across c and 47% along c, a contrast of 5 points by the unrounded values.", "Between 0.5 and 5 eV, a small sphere of it in water absorbs with its most prominent peak at 0.65 eV, where its cross-section for each volume is 8.0 μm² per μm³ and ε is −1.4 + 5.8i for the polarisation that absorbs most. By 5 eV that cross-section has risen further, to 42. The sphere's plasmon needs ε₁ near −3.5 and a small ε₂.", "From 5.72 eV to 5.79 eV, ε₁ is negative for one polarisation and positive for another. But to count as hyperbolic it has to be larger in size than ε₂ in both, and no such range is 0.05 eV wide. Within that stretch it comes nearest at 5.75 eV, where ε is 0.26 + 9.7i across c and −0.21 + 10i along c.", "The remaining notes are on the crystal's structure and ground state.", "The ground state's Fermi level lies about 0.4 eV below a gap of about 0.7 eV, with 2 holes between them for every 15 atoms."]}, "run_times": {"this_property": ["r²SCAN single point with independent-particle optics (15 atoms, 250 k-points, 111 empty bands): 20 min on 16 vCPUs (AMD EPYC)."]}}